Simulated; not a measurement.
{"formula": "Cu2InAlSe4", "space_group": "I-4", "property": "lattice thermal conductivity", "of": {"temperature_K": 300}, "method": {"name": "the phonons' Boltzmann equation with three-phonon, four-phonon and isotope scattering, and wave-like tunnelling between branches, on forces from r²SCAN", "program": "The DFT code, phono3py 4.13 and FourPhonon 1.3, with our own scripts for the force constants", "known_error": "In our test of r²SCAN near 300 K on 44 crystals that are bonded in three dimensions, it lay typically 13% above single crystals' measured values and 50% above polycrystals', and one in ten was off by a factor of 2."}, "notes": ["In and Al are ordered here on sites with like surroundings, over which a real sample may mix them at random. The conductivity is the ordered model's. Scattering by disorder is left out, so the disordered alloy's may be several times lower, above all where it mixes unlike masses.", "The conductivity is a mean over directions, for the perfect lattice as it is at 0 K, whether or not that survives to this temperature.", "The force constants were fitted to the forces in 178 randomly displaced supercells, with Born charges found by perturbation theory with r²SCAN.", "The strongest bonds set the cubic forces' share, which says little of a loosely held atom.", "The carriers' medians are weighted by the heat that each mode carries, and that of the free path needn't be the product of the other two. These medians follow whichever modes still carry the heat, so more scattering can raise them.", "Branches are counted from the lowest at each wavevector.", "The phonons' mesh has 1,210 wavevectors, and a listed mode's share of the heat is that of all its equivalent wavevectors together. The modes nearest Γ also stand for the longer waves that the mesh misses, so their shares, and those of the lowest frequencies, depend on the mesh. The four-phonon rates are sampled at random, so the lifetime and share of a mode that is scattered mostly that way can be far off.", "Tunnelling between branches is in the conductivity, and is left out of the shares of the heat and of the medians.", "The grains' walls are taken to scatter every phonon. The values by axis within one grain have the bulk crystal's tunnelling.", "An element's sites are numbered in the order in which the structure lists them.", "Wavevectors q are in the reciprocal axes of the conventional cell.", "The remaining notes are on the crystal's structure and ground state.", "r²SCAN puts Cu's and Ag's filled d levels too high, so such a compound's gap is typically 0.6 to 1.1 eV too narrow, and can close."], "structure": {"cell": {"a": 5.697, "c": 11.364}, "sites": [["Cu", "2a", 0, 0, 0], ["Cu", "2c", 0, 0.5, 0.25], ["In", "2b", 0, 0, 0.5], ["Al", "2d", 0, 0.5, 0.75], ["Se", "8g", 0.2337, 0.2368, 0.8681]], "relaxed_in": "r²SCAN", "starting_structure": "a calculated one from the Materials Project"}, "values": {"conductivity_W_per_m_K": 5.1, "conductivity_by_axis_W_per_m_K": {"a": 5.0, "b": 5.0, "c": 5.2}, "isotopically_pure_conductivity_W_per_m_K": 5.1, "conductivity_in_100_nm_grains_W_per_m_K": 2.1, "conductivity_by_axis_within_one_100_nm_grain_W_per_m_K": {"a": 2.2, "b": 2.2, "c": 2.0}, "frequency_below_which_heat_is_carried_in_100_nm_grains_cm-1": {"50%": 43, "90%": 81}, "percent_of_heat_by_the_lowest_three_branches_in_100_nm_grains": 78, "lattice_thermal_diffusivity_mm2_per_s": 3.0, "isochoric_heat_capacity_MJ_per_m3_K": 1.69, "heat_carriers": {"median_free_path_nm": 160, "median_speed_km_per_s": 2.2, "median_lifetime_ps": 69, "percent_of_heat_capacity_that_carries_half_the_heat": 0.34}, "frequency_below_which_heat_is_carried_cm-1": {"50%": 26, "90%": 57}, "percent_of_heat_by_frequency_cm-1": {"0 to 20": 29, "20 to 30": 28, "30 to 40": 15, "40 to 50": 14, "50 to 60": 6, "60 to 70": 2, "70 to 80": 2, "over 80": 4}, "percent_of_heat_by_branch": {"1": 38, "2": 32, "3": 21, "4": 1, "5": 2, "6": 2, "7 to 24": 5}, "modes_that_carry_the_most_heat": [{"branch": 2, "at": "q = (1/11, 0, 0)", "equivalent_wavevectors": 4, "frequency_cm-1": 14, "speed_km_per_s": 2.5, "lifetime_ps": 370, "percent_of_heat": 6.3}, {"branch": 3, "at": "q = (1/11, 0, 0)", "equivalent_wavevectors": 4, "frequency_cm-1": 22, "speed_km_per_s": 4.0, "lifetime_ps": 140, "percent_of_heat": 6.2}, {"branch": 1, "at": "q = (1/11, 0, 1/5)", "equivalent_wavevectors": 8, "frequency_cm-1": 14, "speed_km_per_s": 1.7, "lifetime_ps": 320, "percent_of_heat": 4.7}, {"branch": 1, "at": "q = (1/11, 0, 0)", "equivalent_wavevectors": 4, "frequency_cm-1": 13, "speed_km_per_s": 2.4, "lifetime_ps": 240, "percent_of_heat": 3.7}, {"branch": 3, "at": "q = (0, 0, 1/5)", "equivalent_wavevectors": 2, "frequency_cm-1": 24, "speed_km_per_s": 4.0, "lifetime_ps": 140, "percent_of_heat": 3.4}, {"branch": 3, "at": "q = (1/11, 0, 1/5)", "equivalent_wavevectors": 8, "frequency_cm-1": 35, "speed_km_per_s": 4.2, "lifetime_ps": 38, "percent_of_heat": 3.3}, {"branch": 2, "at": "q = (1/11, 1/11, 1/5)", "equivalent_wavevectors": 8, "frequency_cm-1": 19, "speed_km_per_s": 2.0, "lifetime_ps": 170, "percent_of_heat": 3.1}, {"branch": 2, "at": "q = (1/11, 0, 1/5)", "equivalent_wavevectors": 8, "frequency_cm-1": 21, "speed_km_per_s": 2.6, "lifetime_ps": 94, "percent_of_heat": 3.0}], "heat_capacity_weighted_anharmonic_linewidth_percent_of_frequency": 2.4, "cubic_forces_at_classical_thermal_displacements_percent_of_harmonic": 21, "four_phonon_percent_of_heat_carrying_phonons_scattering": 17, "tunnelling_percent_of_conductivity": 2}, "ground_state": {"method": "r²SCAN", "program": "dft", "energy_above_hull_meV_per_atom": 4, "magnetic_order": "none"}, "notes_on_the_results": {"notes": ["The conductivity would be 21% higher without four-phonon scattering, and unchanged in the relaxation-time approximation.", "Our own correction for the longest sound waves, which phono3py's mesh samples poorly, gives 18% of the conductivity.", "Tunnelling isn't calculated again for the mean values without four-phonon scattering, with one isotope of each element and in grains, but is held at 0.11 W/(m K).", "By the fitted force constants, the lowest optical mode at Γ is 60 cm⁻¹, moving the atoms mostly perpendicular to c, with 51% of its kinetic energy on Cu (33% on Cu2 and 18% on Cu1), 35% on Se and 13% on In; and the lowest mode of the waves that double the cell, at q = (1/2, 1/2, 0), is 47 cm⁻¹, moving the atoms mostly perpendicular to c, with 40% of its kinetic energy on Se, 31% on In and 29% on Cu (28% on Cu1).", "A separate calculation of its harmonic spectrum, by frozen waves, found no imaginary mode at its own wavevectors."]}, "run_times": {"this_property": ["Drawing of randomly displaced supercells: 1 s on 4 vCPUs (AMD EPYC).", "r²SCAN single point, 100 runs: from 11 s to 34 s (both of those: 32 atoms, 12 k-points) on 16 vCPUs, summing to 27 min.", "r²SCAN single point, 82 runs: from 20 s (24 atoms, 9 k-points) to 52 s (40 atoms, 6 k-points) on 4 vCPUs, summing to 45 min.", "r²SCAN DFPT permittivity and Born charges with their ground state (8 atoms, 200 k-points, further k-points of its own for the field's response): 1.7 min on 16 vCPUs (AMD EPYC).", "phono3py and FourPhonon, phonon Boltzmann transport with three-phonon scattering and randomly sampled four-phonon processes, after a fit of force constants to given forces (8 atoms, 1,210 three-phonon q-points): 3.7 min on 16 vCPUs (AMD EPYC).", "Together these used 12 vCPU-hours."]}}